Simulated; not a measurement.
{"formula": "Ca3Ni4Si4", "space_group": "I-43m", "property": "surface energy and work function", "of": {"face": "(1 0 0)", "terminations": ["half a plane of Ca, with 2 Ni at 0.95 Å beneath it as cut", "half a plane of Ca, with 2 Ni at 0.95 Å beneath it as cut"]}, "method": {"name": "r²SCAN on a slab", "program": "dft", "known_error": "In our r²SCAN tests, work functions were 0.2 eV too low on average and up to 0.7 (37 faces of 16 crystals), and five elements' mean surface energies within 21% of measurement; compounds' are untested."}, "notes": ["The slab has no spin, so any moment that Ni would take up at the face is left out.", "The surface stress is rough: in our test on one face of a metal, it went from 0.8 to 1.9 N/m with the mesh and the thickness.", "The cut leaves half of one plane on each side, and a face that ends in a whole plane can have very different values.", "The slab's two sides end in the same planes, but their atoms may lie differently, so its energy and stress are their means, and any pair of numbers has one for each.", "The slab is bare and stoichiometric. A learned potential (PET-OMat) chose its cut and starting positions, from which r²SCAN relaxed it, with its middle held. A reconstruction may have been missed, and no other thickness was tried."], "structure": {"cell": {"a": 7.15}, "sites": [["Ca", "6b", 0, 0.5, 0.5], ["Ni", "8c", 0.1335, 0.1335, 0.1335], ["Si", "8c", 0.3134, 0.3134, 0.3134]], "relaxed_in": "r²SCAN", "starting_structure": "a calculated one from the Alexandria database", "slab": {"atoms": 66, "thickness_A": 10.7, "surface_cell": {"a": 7.15, "b": 14.3, "gamma": 90.0}}}, "values": {"mean_surface_energy_J_per_m2": 1.36, "work_function_eV": [2.37, 2.36], "mean_tensile_surface_stress_averaged_over_directions_N_per_m": 0.9, "outer_atoms_move_out_from_slab_middle_A": [{"Ca": {"least": -0.21, "greatest": -0.05}}, {"Ca": -0.18}]}, "ground_state": {"method": "r²SCAN", "program": "dft", "energy_above_hull_meV_per_atom": 8, "magnetic_order": "none"}, "notes_on_the_results": {"notes": ["The cut breaks 11.7 Ca–Ni (2.95 Å), 11.7 Ca–Si (2.93 Å), 9.8 Ca–Ca (3.58 Å), 7.8 Ni–Ni (2.70 Å) and 7.8 Ni–Si (2.35 Å) bonds per nm², besides 11.7 Ca–Si (3.44 Å) contacts, for the two new faces together.", "Another cut of this face gives 1.48 J/m², as the mean of its two sides."]}, "run_times": {"this_property": ["The learned potential PET-OMat, first guess at the structure, which DFT may not use (11 atoms): 5 s on 4 vCPUs (AMD EPYC).", "The learned potential PET-OMat, screening and relaxations of candidate slabs, 3 runs (at most 112 atoms): from 74 s (1 face) to 3.5 min (7 faces) on 16 vCPUs, summing to 6.1 min.", "r²SCAN relaxation in a fixed cell, 5 runs (cell with vacuum): from 30 s (33 atoms, 36 k-points, 4 steps) to 8.5 min (66 atoms, 18 k-points, 5 steps) on 16 vCPUs, summing to 15 min.", "r²SCAN relaxation in a fixed cell (66 atoms, 24 k-points, cell with vacuum, 5 steps): 8 s on one H100 GPU.", "r²SCAN single point, 8 runs: from 33 s (33 atoms, 81 k-points, cell with vacuum) to 6.3 min (66 atoms, 32 k-points, cell with vacuum) on 16 vCPUs, summing to 18 min.", "r²SCAN single point, 2 runs (11 atoms): 2.0 min (1,053 k-points) and 3.7 min (1,216 k-points) on 4 vCPUs (Intel Xeon).", "r²SCAN single point (22 atoms, 608 k-points): 8 s on one H100 GPU.", "Together these used 11 vCPU-hours and 15 s of an H100.", "These runs were for 6 cuts of its faces together."]}}